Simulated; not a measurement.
{"formula": "GeSe2", "space_group": "I-42d", "property": "a dopant's or impurity's charge states, levels and formation energy", "of": {"defect": "interstitial Co"}, "series": ["Guests between the atoms in GeSe2 (I-42d)", "Co between the atoms in different crystals"], "results": {"r²SCAN+rVV10": {"method": {"name": "r²SCAN+rVV10 supercell at one k-point, searched from several starting structures in PBEsol, corrected for its size, and set against HSE06's band edges, with the energies of the states that are stable or nearly so from a larger supercell of 96 atoms", "program": "VASP 6.6.1 for the supercells and the alignment of the band edges, and our DFT code for the host's permittivities, gap in HSE06 and competing phases, with our own scripts for the search, the relaxations and the size correction", "known_error": "As it's run here, against 10 measured levels of interstitials (all in Si or Ge), this method was 0.08 eV off on average, or 7% of the gap (18% at worst), where guessing mid-gap is 27% off. Any that it didn't find in the gap (2) count as at its edge. That passed our mark. The tests of the method as it's run here weren't blind: the calculation, and our rules for which values count, were refined after results on those cases had been seen, though nothing was fitted to them. Formation energies were checked only for 8 interstitial 3d metals in Si, and were 0.43 eV (16%) from measured ones on average, and mostly too low.", "formation_energies": "They are VASP's, all lowered by 0.03 eV, which is our DFT code's difference from it on single points at a charge of +1, each with its own elements. That is because VASP's PAW files here are lighter."}, "values": {"host_band_gap_in_HSE06_eV": 2.38, "stable_charges": null, "transition_levels": [{"charges": "+2/+1", "above_valence_band_eV": 0.53, "below_conduction_band_eV": 1.85}, {"charges": "+1/-1", "above_valence_band_eV": 1.8, "below_conduction_band_eV": 0.57}, {"charges": "-1/-2", "above_valence_band_eV": 2.11, "below_conduction_band_eV": 0.26}, {"charges": "-2/-4", "above_valence_band_eV": null, "below_conduction_band_eV": null}], "formation_energy_with_fermi_level_at_valence_band_top_eV": {"+2": -0.7, "+1": -0.17, "0": 1.7, "-1": 3.43, "-2": 5.54, "-3": 8.04, "-4": null, "-5": 13.32}, "formation_energy_with_fermi_level_in_mid_gap_eV": 1.02, "growth_for_these_energies": {"favours_the_defect": "most", "chemical_potentials_from_elements_at_0_K_eV": {"Co": -0.5}, "in_equilibrium_with": ["solid Co₂Ge₃Se₃ from the Materials Project", "solid CoSe₂ from the Materials Project"]}, "unpaired_electrons": {"+2": 3, "+1": 2, "-1": 2, "-2": null, "-4": 1}}, "bader_charges": {"method": "Bader's partition of r²SCAN+rVV10's density in our DFT code, on VASP's structures and spins, in units of e. They are usually much smaller than formal charges.", "by_the_cell's_charge": {"+2": {"guest": 0.84, "nearest_neighbours": [{"element": "Se", "count": 4, "mean_charge": -0.54, "in_the_perfect_crystal": -0.5}]}, "+1": {"guest": 0.61, "nearest_neighbours": [{"element": "Se", "count": 4, "mean_charge": -0.54, "in_the_perfect_crystal": -0.5}]}, "−1": {"guest": 0.56, "nearest_neighbours": [{"element": "Se", "count": 4, "mean_charge": -0.56, "in_the_perfect_crystal": -0.5}]}, "−2": {"guest": 0.45, "nearest_neighbours": [{"element": "Ge", "count": 1, "mean_charge": 0.64, "in_the_perfect_crystal": 1.01}, {"element": "Se", "count": 4, "mean_charge": -0.55, "in_the_perfect_crystal": -0.5}]}}}, "second_code": {"method": "Our DFT code repeated the stable states in r²SCAN+rVV10 as single points on VASP's structures and spins, with its own PAW files and its own energies of the elements. It then searched each for a lower electronic state, with the spin free and the atoms held. The structures, the band edges, any change in a larger supercell and any hydrogen-like estimate are taken from the first calculation, so those aren't checked.", "levels_above_valence_band": {"(+2/+1)": {"VASP_eV": 0.53, "dft_eV": 0.53, "difference_as_percent_of_the_gap": 0.2}, "(+1/−1)": {"VASP_eV": 1.8, "dft_eV": 1.81, "difference_as_percent_of_the_gap": 0.3}, "(−1/−2)": {"VASP_eV": 2.11, "dft_eV": 2.12, "difference_as_percent_of_the_gap": 0.4}}, "formation_energy_from_the_elements_in_mid_gap": {"VASP_eV": 0.54, "dft_eV": 0.51, "difference_as_percent": -5.2}, "search_by_charge": {"+2": "It found no state more than 0.05 eV lower.", "+1": "It found no state more than 0.05 eV lower.", "−1": "It found no state more than 0.05 eV lower.", "−2": "It found no state more than 0.05 eV lower."}}}, "HSE06": {"method": {"name": "HSE06 supercell at one k-point, with the atoms relaxed from where r²SCAN+rVV10 left them after a search in PBEsol, and also from where the other hybrid did, and corrected for its size, with r²SCAN+rVV10's changes of energy in a larger supercell of 96 atoms", "program": "Our DFT code, after the semilocal runs in VASP 6.6.1, with our own scripts for the search, the relaxations and the size correction", "known_error": "As it's run here, against 9 measured levels of interstitials (all in Si or Ge), this method was 0.13 eV off on average, or 12% of the gap (28% at worst), where guessing mid-gap is 26% off. Any that it didn't find in the gap (2) count as at its edge. That missed our pass mark, since it lacked over a fifth of the levels. It gave no value for 1 more. The tests of the method as it's run here weren't blind: the calculation, and our rules for which values count, were refined after results on those cases had been seen, though nothing was fitted to them."}, "values": {"host_band_gap_eV": 2.45, "stable_charges": null, "transition_levels": [{"charges": "+2/+1", "above_valence_band_eV": 0.78, "below_conduction_band_eV": 1.66}, {"charges": "+1/-1", "above_valence_band_eV": 2.01, "below_conduction_band_eV": 0.44}, {"charges": "-1/-2", "above_valence_band_eV": 2.07, "below_conduction_band_eV": 0.38}], "capture_of_a_carrier": {"charge_before": 2, "captures": "electron", "zero_phonon_line_eV": 1.66, "relaxation_energy_eV": 0.24, "mean_phonon_energy_meV": 21, "huang_rhys_factor": 11.3, "classical_barrier_to_nonradiative_capture_eV": 2.13, "emission_peak_if_radiative_eV": 1.42, "emission_width_at_300_K_eV": 0.27}}}, "DD-RSH-CAM": {"method": {"name": "DD-RSH-CAM supercell at one k-point, with the atoms relaxed from where r²SCAN+rVV10 left them after a search in PBEsol, and also from where the other hybrid did, and corrected for its size, with r²SCAN+rVV10's changes of energy in a larger supercell of 96 atoms", "program": "Our DFT code, after the semilocal runs in VASP 6.6.1, with our own scripts for the search, the relaxations and the size correction", "known_error": "As it's run here, against 9 measured levels of interstitials (all in Si or Ge), this method was 0.23 eV off on average, or 20% of the gap (54% at worst), and mostly too high, where guessing mid-gap is 26% off. Any that it didn't find in the gap (2) count as at its edge. That missed our pass mark, since it lacked over a fifth of the levels. It gave no value for 1 more. The tests of the method as it's run here weren't blind: the calculation, and our rules for which values count, were refined after results on those cases had been seen, though nothing was fitted to them."}, "values": {"host_band_gap_eV": 2.85, "stable_charges": null, "transition_levels": [{"charges": "+2/0", "above_valence_band_eV": 1.83, "below_conduction_band_eV": 1.02}, {"charges": "0/-2", "above_valence_band_eV": 2.28, "below_conduction_band_eV": 0.57}]}}}, "formation_energy_from_the_elements_in_mid_gap": {"about": "The guest comes from its element at 0 K, and any atom that it replaces returns to its own, so no compound limits their chemical potentials. The Fermi level is in the middle of HSE06's gap, and each method has its own lowest charge there. The elements have r²SCAN's structures and magnetic orders in each method, but for weak moments and moves worth under 0.05 eV, and any change that r²SCAN found in a larger supercell is added in each. Unless it's noted otherwise, the r²SCAN and rev-vdW-DF2 values are VASP's, shifted by our DFT code's difference from it on single points in r²SCAN. The HSE06 value comes from the same code and supercells as its levels, with no dispersion forces. The rev-vdW-DF2 value comes from single points in VASP on r²SCAN's structures and spins, at each charge within 0.5 eV of the lowest in r²SCAN. HSE06's and rev-vdW-DF2's formation energies haven't been checked against measurements.", "r²SCAN+rVV10": {"program": "VASP, shifted towards our DFT code", "charge": 1, "energy_eV": 0.51}, "HSE06": {"no_value": "It isn't settled in this method."}, "rev-vdW-DF2": {"program": "VASP, shifted towards our DFT code", "charge": 1, "energy_eV": 0.84}, "agreement": {"on_the_sign": "they agree", "spread_eV": 0.33, "spread_as_percent_of_the_mean_size": 49}}, "explaining_quantities": {"about": "These are for the first supercell, and the charges that came out stable, except those whose energy is only an estimate. Each functional relaxes from the last one's structure, and stops once it's predicted to gain under 8 meV more (16 in r²SCAN, after its first step), so distances may be a few hundredths of an Å off its own minimum, or still the last one's. One k-point can split bonds that should be equal, by as much as 6% for a soft centre in a narrow gap, and so a splitting of that size doesn't show a real distortion. A guest's move off its site may be false too. Orbitals are Kohn–Sham ones at the supercell's one k-point, which misses the band edges, and count from that functional's own valence-band top with no correction for the cell's charge, so they aren't transition levels. The nearest atoms needn't all be bonded.", "host_band_edges_on_r²SCAN+rVV10's_structure_with_the_mean_potentials_aligned": {"r²SCAN+rVV10": {"valence_band_top_eV": 0.0, "conduction_band_bottom_eV": 1.8}, "HSE06": {"valence_band_top_eV": -0.28, "conduction_band_bottom_eV": 2.09}}, "host_static_permittivity_in_r²SCAN_principal_values": [9.4, 9.4, 10.5], "r²SCAN+rVV10": {"moments_and_shares": "within VASP's atomic spheres", "by_charge": {"+2": {"is_settled": false, "nearest_atoms_Å": {"Se": [2.44, 2.44, 2.44, 2.45]}, "largest_move_of_a_host_atom_Å": 0.15, "the_cell's_moment_μB": 3, "moment_on_the_guest_μB": 2.4, "highest_filled_orbital": {"eV": -0.18, "percent_on_the_guest": 1}, "lowest_empty_orbital": {"eV": 0.9, "percent_on_the_guest": 80}}, "+1": {"is_settled": false, "nearest_atoms_Å": {"Se": [2.4, 2.41, 2.45, 2.45]}, "largest_move_of_a_host_atom_Å": 0.17, "the_cell's_moment_μB": 2, "moment_on_the_guest_μB": 1.89, "highest_filled_orbital": {"eV": 0.6, "percent_on_the_guest": 78}, "lowest_empty_orbital": {"eV": 1.96, "percent_on_the_guest": 17}}, "-1": {"is_settled": false, "nearest_atoms_Å": {"Se": [2.3, 2.3, 2.42, 2.42]}, "largest_move_of_a_host_atom_Å": 0.61, "the_cell's_moment_μB": 2, "moment_on_the_guest_μB": 1.86, "highest_filled_orbital": {"eV": 0.91, "percent_on_the_guest": 23}, "lowest_empty_orbital": {"eV": 1.89, "percent_on_the_guest": 35}}, "-2": {"is_settled": false, "nearest_atoms_Å": {"Ge": [2.28], "Se": [2.31, 2.37, 2.39, 2.5]}, "largest_move_of_a_host_atom_Å": 0.76, "the_cell's_moment_μB": 1, "moment_on_the_guest_μB": 1.35, "highest_filled_orbital": {"eV": 0.85, "percent_on_the_guest": 49}, "lowest_empty_orbital": {"eV": 1.64, "percent_on_the_guest": 20}}}}, "HSE06": {"moments_and_shares": "Hirshfeld's and Voronoi's, in our DFT code", "by_charge": {"+2": {"is_settled": false, "nearest_atoms_Å": {"Se": [2.48, 2.48, 2.48, 2.48]}, "largest_move_of_a_host_atom_Å": 0.16, "the_cell's_moment_μB": 3, "moment_on_the_guest_μB": 2.63, "highest_filled_orbital": {"eV": -0.21, "percent_on_the_guest": 0}, "lowest_empty_orbital": {"eV": 2.06, "percent_on_the_guest": 62}}, "+1": {"is_settled": false, "nearest_atoms_Å": {"Se": [2.43, 2.44, 2.48, 2.49]}, "largest_move_of_a_host_atom_Å": 0.19, "the_cell's_moment_μB": 2, "moment_on_the_guest_μB": 1.93, "highest_filled_orbital": {"eV": 0.39, "percent_on_the_guest": 65}, "lowest_empty_orbital": {"eV": 2.67, "percent_on_the_guest": 3}}, "-1": {"is_settled": false, "nearest_atoms_Å": {"Se": [2.33, 2.34, 2.47, 2.47]}, "largest_move_of_a_host_atom_Å": 0.71, "the_cell's_moment_μB": 2, "moment_on_the_guest_μB": 1.93, "highest_filled_orbital": {"eV": 1.09, "percent_on_the_guest": 9}, "lowest_empty_orbital": {"eV": 2.62, "percent_on_the_guest": 2}}, "-2": {"is_settled": false, "nearest_atoms_Å": {"Se": [2.36, 2.39, 2.52, 2.55], "Ge": [2.49]}, "the_cell's_moment_μB": 3, "moment_on_the_guest_μB": 2.38, "highest_filled_orbital": {"eV": 0.99, "percent_on_the_guest": 4}, "lowest_empty_orbital": {"eV": 2.48, "percent_on_the_guest": 10}}}}, "DD-RSH-CAM": {"moments_and_shares": "Hirshfeld's and Voronoi's, in our DFT code", "by_charge": {"+2": {"is_settled": false, "nearest_atoms_Å": {"Se": [2.53, 2.53, 2.54, 2.54]}, "largest_move_of_a_host_atom_Å": 0.19, "the_cell's_moment_μB": 3, "moment_on_the_guest_μB": 2.85, "highest_filled_orbital": {"eV": -0.22, "percent_on_the_guest": 0}, "lowest_empty_orbital": {"eV": 3.0, "percent_on_the_guest": 4}}, "0": {"is_settled": false, "nearest_atoms_Å": {"Se": [2.39, 2.49, 2.53, 2.54]}, "largest_move_of_a_host_atom_Å": 0.76, "the_cell's_moment_μB": 3, "moment_on_the_guest_μB": 2.81, "highest_filled_orbital": {"eV": 1.04, "percent_on_the_guest": 3}, "lowest_empty_orbital": {"eV": 3.01, "percent_on_the_guest": 3}}, "-2": {"is_settled": false, "nearest_atoms_Å": {"Se": [2.41, 2.45, 2.57, 2.61], "Ge": [2.6]}, "largest_move_of_a_host_atom_Å": 0.83, "the_cell's_moment_μB": 3, "moment_on_the_guest_μB": 2.74, "highest_filled_orbital": {"eV": 1.03, "percent_on_the_guest": 2}, "lowest_empty_orbital": {"eV": 2.93, "percent_on_the_guest": 2}}}}}, "structure": {"host": {"relaxed_in": "r²SCAN+rVV10", "relaxed_by": "our DFT code", "cell": {"a": 5.793, "c": 9.642}, "sites": [["Ge", "4a", 0, 0, 0], ["Se", "8d", 0.2477, 0.25, 0.125]], "starting_structure": "a calculated one from the Materials Project"}, "defect_in_r²SCAN+rVV10": {"supercell_vectors_Å": [[-11.586, 0.0, 0.0], [0.0, -11.586, 0.0], [-5.793, -5.793, 9.642]], "the_16_nearest_atoms_from_the_guest_by_charge_Å": {"+2, not settled": [["Se", 1.4, 1.48, 1.34], ["Se", 1.48, -1.41, -1.34], ["Se", -1.42, -1.48, 1.34], ["Se", -1.49, 1.41, -1.33], ["Ge", -0.07, -2.87, -2.52], ["Ge", 2.87, -0.05, 2.53], ["Ge", 0.06, 2.88, -2.52], ["Ge", -2.88, 0.07, 2.53], ["Ge", 2.87, -2.87, 0.07], ["Ge", 2.86, 2.89, -0.06], ["Ge", -2.89, -2.87, -0.07], ["Ge", -2.88, 2.9, 0.05], ["Se", -1.47, -1.4, -3.71], ["Se", 1.41, -1.47, 3.72], ["Se", 1.47, 1.43, -3.71], ["Se", -1.41, 1.48, 3.71]], "+1, not settled": [["Se", 1.53, -1.48, -1.11], ["Se", -1.54, 1.48, -1.13], ["Se", 1.34, 1.42, 1.48], ["Se", -1.34, -1.43, 1.47], ["Ge", 0.02, 2.91, -2.29], ["Ge", -0.01, -2.91, -2.29], ["Ge", -2.85, 0.04, 2.66], ["Ge", 2.85, -0.04, 2.67], ["Se", -1.44, -1.43, -3.46], ["Ge", 2.82, 2.84, 0.18], ["Ge", -2.83, -2.84, 0.16], ["Se", 1.45, 1.43, -3.46], ["Ge", 2.91, -2.94, 0.25], ["Ge", -2.91, 2.94, 0.23], ["Se", -1.42, 1.46, 3.88], ["Se", 1.43, -1.47, 3.9]], "-1, not settled": [["Se", -1.27, -1.4, 1.3], ["Se", 1.32, 1.41, 1.26], ["Se", -1.4, 1.33, -1.45], ["Se", 1.41, -1.36, -1.43], ["Ge", -2.74, 0.05, 2.46], ["Ge", 2.8, -0.02, 2.47], ["Ge", -0.15, -2.93, -2.44], ["Ge", 0.12, 2.89, -2.5], ["Ge", -2.84, 2.75, -0.1], ["Ge", 2.82, -2.8, -0.06], ["Se", -1.51, -1.44, -3.69], ["Ge", 3.04, 2.97, 0.19], ["Se", 1.5, 1.41, -3.74], ["Ge", -3.09, -2.98, 0.31], ["Se", -1.47, 1.49, 3.82], ["Se", 1.5, -1.46, 3.83]], "-2, not settled": [["Ge", 0.12, -2.15, -0.76], ["Se", 2.3, 0.2, -0.02], ["Se", -0.78, 2.23, 0.07], ["Se", -1.12, -0.54, 2.04], ["Se", -1.15, -0.36, -2.19], ["Ge", -2.74, -2.07, 1.09], ["Ge", 0.26, 1.0, -3.53], ["Ge", 3.28, -1.52, 1.19], ["Ge", 0.47, 3.78, -1.18], ["Se", -1.67, -3.66, -0.27], ["Se", -4.07, -0.44, -0.04], ["Se", 1.85, 2.53, -2.63], ["Se", 1.8, -3.07, 2.29], ["Se", 1.92, 2.73, 2.63], ["Se", 1.69, -3.28, -2.17], ["Ge", -2.64, 1.12, 3.27]]}}}, "notes": {"on all the methods": ["Charges from +3 to −5 were calculated, in a supercell of 48 atoms whose images lie 11.6 Å apart. There, at one mean-value k-point, away from Γ, VASP relaxed 158 defect structures with PBEsol, and then, with r²SCAN+rVV10, the best at each charge that the defect held. A relaxation stops, often at its first step in the second functional, once it is predicted to gain under 4 meV more in the first or 8 meV in the second (16 after its first step), and that gain is counted. One that runs out of steps may have up to 50 meV left. The size correction (after Kumagai and Oba) uses a static permittivity of 9.4 to 10.5 by axis. Of the structures in PBEsol, 84 began from random places, at charges of +2, +1, 0, −1, −2, −3 and −4, and five of these came to no usable end. Where PBEsol left other forms near the best there, the lowest few were relaxed in r²SCAN+rVV10 too. Last, six in PBEsol began from the best structure of a nearby charge. That stage, with its finds carried to nearby charges, lowered the first supercell's own state by 0.13 eV at −2 and 0.37 eV at −3. Since the first supercell's size can decide between close structures, ten more of them, at charges of −1, −2, −3 and −4, were relaxed in r²SCAN+rVV10 in a larger one too. Afterwards the best structure was relaxed again in r²SCAN+rVV10 with another net moment: 3 μB at −2, 3 μB at −4 and 2 μB at −5. Such starting structures were picked by the spins that a hybrid or a second code had found in a first pass, by close d orbitals, or by the next charge's new spin. That gave a lower state, in the first supercell by 0.31 eV at −5 (from 0 to 2 μB).", "Only its likeliest places and some random ones were calculated, so a lower one may have been missed.", "A guest that takes a host atom's site, and leaves that atom between the others, can count as this defect too, but the search often misses such forms. The values aren't compared with those of the two as separate defects, which may cost less.", "Only the nearest neighbours are listed, so longer bonds may be left out.", "Every value leaves out spin–orbit coupling, which in r²SCAN+rVV10 narrows the host's gap by 0.06 eV (4%).", "The host was relaxed with its symmetry kept. On a coarser k-mesh that both codes took, VASP's gap with the supercell's PAW files differs from our DFT code's in HSE06 by +0.000 eV (+0.0%), and in DD-RSH-CAM by −0.019 eV (−0.7%).", "DD-RSH-CAM's share of exact exchange comes from the electronic permittivity in r²SCAN, and wasn't made self-consistent. Fitted to the screening in the random-phase approximation on r²SCAN's bands, its inverse range is 1.19 Å⁻¹.", "The search can still miss a lower structure. In 91 settled defects of a random sample, twelve further random starting structures at each charge that they held lowered the least energy at some Fermi level by over 0.1 eV in 11, in r²SCAN's first supercell. The median of those falls was 0.4 eV (17% of the gap), and the largest 1.9 eV. Counting unstable charges too, 27 of 424 states fell by over 0.1 eV. This record's values include no such further random structures.", "At a charge of −2 and −3, the stage with random starts replaced the search's earlier state, for a gain of under 0.5 eV. That earlier state may not have gone on to any larger supercell or hybrid, where it could be the lower. ", "To scale any error here, 0.1 eV is 4.2% of this crystal's gap in HSE06. The tests and other runs of ours that the methods' notes cite mostly used earlier builds of the programs."], "on r²SCAN+rVV10": ["Aligned by the mean electrostatic potential, HSE06's valence-band top lies 0.28 eV below r²SCAN+rVV10's, and its conduction-band bottom 0.29 eV above r²SCAN+rVV10's, whose gap is 1.80 eV with the supercell's settings. Unless it is said below, a deep level stays put while those edges move, so its depth changes by that edge's shift.", "With r²SCAN+rVV10, VASP also relaxed the states that are stable or nearly so in a larger supercell, of 96 atoms whose images lie 15.1 Å apart, and corrected them likewise. That changed their energies by +0.02 eV at +2, +0.01 eV at +1, +0.01 eV at 0, +0.02 eV at −1, −0.02 eV at −2, +0.52 eV at −3 and +0.79 eV at −4. The results include those changes, while the structures and the relaxation that follows a capture are the first cell's. Any other charge takes the change of the nearest one that was repeated. Counting from the valence-band top, the first cell alone gave (+2/+1) at 0.54 eV; (+1/−1) at 1.80 eV; (−1/−3) at 2.05 eV; (−3/−4) at 2.26 eV.", "The level (+1/−1) takes more than one electron at once, but there the charge 0 lies 0.07 eV higher, so near that a negative U isn't shown.", "At a charge of +2, with three unpaired electrons and 88% of the atoms' spin on one Co, it has 4 Se at 2.44 Å. At a charge of +1, with two unpaired electrons and 94% of the atoms' spin on one Co, it has 4 Se at 2.40 to 2.45 Å. At a charge of −1, with two unpaired electrons and 92% of the atoms' spin on one Co, it has 4 Se at 2.30 to 2.42 Å. At a charge of −2, with one unpaired electron and 79% of the atoms' spin on one Co, it has 1 Ge at 2.28 Å and 4 Se at 2.31 to 2.50 Å, and 2 Se atoms have moved 0.8 Å away from it.", "From its element at 0 K, whatever else that would form, it costs 0.50 eV less.", "Of that relaxation, 0.05 eV is the correction for the cell's size, mostly for the ions' polarisation beyond it. The motion and its forces are only those within the cell. By the forces that set off that motion, the phonons' mean energy is 14 meV, and so the Huang–Rhys factor is 33. That makes the band 0.19 eV wide at half its height in the cold, and 0.37 eV at 300 K. The two states' parabolas cross 0.85 eV up, which is the classical barrier to capture without light. Any error in HSE06's gap passes into these energies. That isn't among the levels above, since the state at a charge of 0 misses being stable by 0.07 eV where it comes nearest. In that state, with three unpaired electrons and 74% of the atoms' spin on one Co, it has 4 Se at 2.38 to 2.41 Å. Stiff modes rule the phonons' mean energy, so the Huang–Rhys factor is a lower bound. This isn't the light of a transition within Co's own d or f shells, which wasn't calculated. In our tests of an earlier version of this method in GaN, emission peaks were 0.15 to 0.9 eV too low, or 4 to 26% of its gap.", "At a charge of −2 and −5 at least one starting structure didn't settle, or moved atoms too far out for this cell, and is left out. Where Co has a partly filled d or f shell, its levels are less sure, since r²SCAN misplaces such a shell. The spin isn't settled, since in the first supercell, with three unpaired electrons the charge of −2 lies only about 0.02 eV higher than with one. That near the conduction-band bottom, and at so high a charge, (−1/−2) may not lie in the gap at all, given the error of the correction for the cell's size.", "At a charge of −4 a lower form was found that couldn't be counted, so its energy and levels aren't settled.", "These numbers aren't settled, and are only for information. The charges that came out stable are +2, +1, −1 and −2. With the Fermi level at the valence-band top, the formation energy came out at 10.56 eV at a charge of −4.", "With the Fermi level less than 0.35 eV above the valence-band top its energy is below zero, so it would form until it had pushed the Fermi level back.", "At a charge of −5, where it isn't stable, the last carriers may be the band's own, which only so small a cell holds near the defect. The size correction reaches 1.7 eV in the first supercell, so the energy at a charge of −5 is less sure. The level (−1/−2) lies inside r²SCAN's own conduction band, and would leave the gap if it moved with that edge to HSE06's. Its structure at a charge of −4 isn't described here, and may differ by bonds that are broken or made.", "The chemical potentials rest on energies at 0 K in r²SCAN+rVV10, by our DFT code, of the elements, the host and any competing phases, each relaxed within its symmetry and searched for lower magnetic states in small cells. Those phases were picked from lists of known and predicted crystals by earlier calculations and learned potentials' estimates, so one may have been missed. Unmeasured cells that seem to be only the host with a little of the guest weren't counted."], "on HSE06": ["Our DFT code then relaxed the perfect cell and 20 of the defect's structures in HSE06, on the same lattice but without dispersion forces. The perfect cell's atoms moved by up to 0.02 Å, which gained 0.05 eV, and the defect's structures were given the same moves beforehand. The valence-band top and the gap of 2.44 eV are HSE06's by our DFT code for the crystal's own cell, whose atoms were relaxed likewise, but on a k-mesh and with its symmetry kept. That widened the gap by 0.07 eV.", "The study in r²SCAN has these doubts. At a charge of −4 a lower form was found that couldn't be counted, so its energy and levels aren't settled. The hybrid started only from its structures and what those became in the other hybrid, so a level beside a charge of −4 isn't settled here either.", "At each structure's end our DFT code searched for a lower electronic state, with the net spin free. The atoms were held in that search, so it can miss a state that is lower only once they have moved. For the states that count it found none more than 0.03 eV lower.", "At a charge of 0 the defect was also relaxed from the structure and spin that it has in DD-RSH-CAM, which gave no clearly lower state that it holds tightly. At a charge of −1 the defect was also relaxed from the structure and spin that it has in DD-RSH-CAM, which gave no clearly lower state that it holds tightly. At a charge of −3 the defect was also relaxed from the structure and spin that it has in DD-RSH-CAM, which gave the state that counts, whose gain on relaxing is from there. At a charge of −5 the defect was also relaxed from the structure and spin that it has in DD-RSH-CAM, which gave the state that counts, whose gain on relaxing is from there.", "With r²SCAN+rVV10, VASP also relaxed the states that are stable or nearly so in a larger supercell, of 96 atoms whose images lie 15.1 Å apart, and corrected them likewise. That changed their energies by +0.02 eV at +2, +0.01 eV at +1, +0.01 eV at 0, +0.02 eV at −1, −0.02 eV at −2, +0.52 eV at −3 and +0.79 eV at −4. HSE06 wasn't run in that cell, and its energies at those charges are given the same changes. Any other charge takes the change of the nearest one that was repeated.", "As the Fermi level rises through the gap, the defect's charge seems to go from +2 to +1, then −1, then −2. (+2/+1) lies 0.78 eV above the valence-band top and 1.66 eV below the conduction-band bottom. (+1/−1) lies 2.01 eV above the valence-band top and 0.44 eV below the conduction-band bottom. It takes more than one electron at once, but there the charge 0 lies 0.08 eV higher, so near that a negative U isn't shown. (−1/−2) lies 2.07 eV above the valence-band top and 0.38 eV below the conduction-band bottom.", "Counting from the valence-band top, the study from r²SCAN+rVV10's energies, in HSE06's gap of 2.38 eV on r²SCAN's structure, has (+2/+1) at 0.53 eV; (+1/−1) at 1.80 eV; (−1/−2) at 2.11 eV. Not all of that study's levels are settled.", "At a charge of +2, with three unpaired electrons and 88% of the atoms' spin on one Co, it has 4 Se at 2.48 Å. At a charge of +1, with two unpaired electrons and 93% of the atoms' spin on one Co, it has 4 Se at 2.43 to 2.49 Å. At a charge of −1, with two unpaired electrons and 91% of the atoms' spin on one Co, it has 4 Se at 2.33 to 2.47 Å, and 2 Se atoms have moved 0.5 to 0.7 Å away from it. At a charge of −2, with three unpaired electrons and 79% of the atoms' spin on one Co, it has 4 Se at 2.36 to 2.55 Å and 1 Ge at 2.49 Å, and 4 Se atoms have moved 0.6 to 0.8 Å off their sites.", "The defect's own relaxation in HSE06 gained 0.03 eV at +2, 0.03 eV at +1, 0.03 eV at 0, 0.07 eV at −1, 0.07 eV at −2, 0.08 eV at −3, 0.11 eV at −4 and 0.13 eV at −5.", "At a charge of +2 the defect can capture an electron from the conduction-band bottom, which frees 1.66 eV. The atoms then move, by 3.5 amu^½ Å in mass-weighted distance, and give 0.24 eV to phonons, so the emission peaks at 1.42 eV. Of that relaxation, 0.08 eV is the correction for the cell's size, mostly for the ions' polarisation beyond it. The motion and its forces are only those within the cell. By the forces that set off that motion, the phonons' mean energy is 21 meV, and so the Huang–Rhys factor is 11. That makes the band 0.17 eV wide at half its height in the cold, and 0.27 eV at 300 K. The two states' parabolas cross 2.1 eV up, which is the classical barrier to capture without light. Any error in HSE06's gap passes into these energies. Stiff modes rule the phonons' mean energy, so the Huang–Rhys factor is a lower bound. This isn't the light of a transition within Co's own d or f shells, which wasn't calculated. This hybrid's light, as it's calculated here, wasn't checked against measurement.", "At a charge of −2 and −5 at least one starting structure didn't settle, or moved atoms too far out for this cell, and is left out. Where Co has a partly filled d or f shell, its levels are less sure, since its starting structures and spins come from semilocal functionals, and a hybrid too can misplace such a shell.", "HSE06 often makes so wide a gap too narrow, by a few tenths of an eV or, in the widest, by over 2 eV, so levels may lie further from one edge or both than is given, and one just inside the true gap may be missed."], "on DD-RSH-CAM": ["Our DFT code then relaxed the perfect cell and 18 of the defect's structures in DD-RSH-CAM, on the same lattice but without dispersion forces. The perfect cell's atoms moved by up to 0.02 Å, which gained 0.07 eV, and the defect's structures were given the same moves beforehand. The valence-band top and the gap of 2.85 eV are DD-RSH-CAM's by our DFT code for the crystal's own cell, whose atoms were relaxed likewise, but on a k-mesh and with its symmetry kept. That widened the gap by 0.09 eV. DD-RSH-CAM's share of exact exchange falls from 100% at short range to 14% at long range, which is the inverse of the crystal's electronic permittivity, and is half way between at 0.4 Å.", "The study in r²SCAN has these doubts. At a charge of −4 a lower form was found that couldn't be counted, so its energy and levels aren't settled. The hybrid started only from its structures and what those became in the other hybrid, so a level beside a charge of −4 isn't settled here either.", "At each structure's end our DFT code searched for a lower electronic state, with the net spin free. The atoms were held in that search, so it can miss a state that is lower only once they have moved. At a charge of −2 the state that counts is that search's, with three unpaired electrons, and lies 1.20 eV below the state with one unpaired electron from which the search began, which is part of its gain on relaxing. At a charge of −4 the state that counts is that search's, with three unpaired electrons, and lies 1.45 eV below the state with one unpaired electron from which the search began, which is part of its gain on relaxing.", "At a charge of 0 the defect was also relaxed from the structure and spin that it has in HSE06, which gave no clearly lower state that it holds tightly. At a charge of −1 the defect was also relaxed from the structure and spin that it has in HSE06, which gave no clearly lower state that it holds tightly.", "With r²SCAN+rVV10, VASP also relaxed the states that are stable or nearly so in a larger supercell, of 96 atoms whose images lie 15.1 Å apart, and corrected them likewise. That changed their energies by +0.02 eV at +2, +0.01 eV at +1, +0.01 eV at 0, +0.02 eV at −1, −0.02 eV at −2, +0.52 eV at −3 and +0.79 eV at −4. DD-RSH-CAM wasn't run in that cell, and its energies at those charges are given the same changes. Any other charge takes the change of the nearest one that was repeated.", "As the Fermi level rises through the gap, the defect's charge seems to go from +2 to 0, then −2. (+2/0) lies 1.83 eV above the valence-band top and 1.02 eV below the conduction-band bottom. It takes more than one electron at once (negative U), and there the charge +1 lies 0.27 eV higher. (0/−2) lies 2.28 eV above the valence-band top and 0.57 eV below the conduction-band bottom. It takes more than one electron at once (negative U), and there the charge −1 lies 0.35 eV higher.", "Counting from the valence-band top, the study from r²SCAN+rVV10's energies, in HSE06's gap of 2.4 eV, has (+2/+1) at 0.53 eV; (+1/−1) at 1.80 eV; (−1/−2) at 2.11 eV. That puts (+2/+1) 1.85 eV, (+1/−1) 0.58 eV and (−1/−2) 0.26 eV below HSE06's conduction-band bottom. Not all of that study's levels are settled.", "At a charge of +2, with three unpaired electrons and 95% of the atoms' spin on one Co, it has 4 Se at 2.54 Å. At a charge of 0, with three unpaired electrons and 94% of the atoms' spin on one Co, it has 4 Se at 2.39 to 2.54 Å, and one Se atom has moved 0.8 Å away from it. At a charge of −2, with three unpaired electrons and 91% of the atoms' spin on one Co, it has 4 Se at 2.41 to 2.61 Å and 1 Ge at 2.60 Å, and 4 Se atoms have moved 0.7 to 0.8 Å off their sites.", "The defect's own relaxation in DD-RSH-CAM gained 0.12 eV at +2, 0.08 eV at +1, 0.66 eV at 0, 0.36 eV at −1, 1.61 eV at −2, 0.83 eV at −3, 2.00 eV at −4 and 1.47 eV at −5.", "The following capture's numbers are only for information, and aren't settled, since one of its two states isn't counted as stable. At a charge of 0 the defect can capture a hole from the valence-band top, which frees 1.55 eV. The atoms then move, by 13.7 amu^½ Å in mass-weighted distance, and give 0.41 eV to phonons, so the emission peaks at 1.15 eV. Of that relaxation, 0.09 eV is the correction for the cell's size, mostly for the ions' polarisation beyond it. The motion and its forces are only those within the cell. By the forces that set off that motion, the phonons' mean energy is 24 meV, and so the Huang–Rhys factor is 17. That makes the band 0.23 eV wide at half its height in the cold, and 0.35 eV at 300 K. The two states' parabolas cross 0.81 eV up, which is the classical barrier to capture without light. Any error in DD-RSH-CAM's gap passes into these energies. This capture is at the level (+1/0), 1.55 eV above the valence-band top and 1.30 eV below the conduction-band bottom. That isn't among the levels above, since the state at a charge of +1 misses being stable by 0.27 eV where it comes nearest. In that state, with two unpaired electrons and 96% of the atoms' spin on one Co, it has 4 Se at 2.47 to 2.54 Å.", "At a charge of −2 and −5 at least one starting structure didn't settle, or moved atoms too far out for this cell, and is left out. Where Co has a partly filled d or f shell, its levels are less sure, since its starting structures and spins come from semilocal functionals, and a hybrid too can misplace such a shell. At a charge of −2 even the tetrahedra far from the defect turn, though they keep their bonds, so the energy there depends more than usual on the cell's size."]}, "run_times": ["HSE06 single point, with a search for lower states, in our DFT code, 2 runs (48 to 49 atoms): 265 to 1,191 s each on 8 vCPUs (AMD EPYC).", "HSE06 relaxation, with a search for lower states, in our DFT code, 23 runs (48 to 49 atoms): 195 to 4,969 s each on 8 vCPUs (AMD EPYC, Intel Xeon).", "HSE06 band edges of the host in our DFT code, 2 runs (6 atoms): 18 to 33 s each on 16 vCPUs (AMD EPYC, Intel Xeon).", "HSE06 relaxation of the host's own cell in our DFT code (6 atoms): 11 s on 8 vCPUs (AMD EPYC).", "DD-RSH-CAM single point, with a search for lower states, in our DFT code, 2 runs (48 to 49 atoms): 684 to 882 s each on 8 vCPUs (AMD EPYC, Intel Xeon).", "DD-RSH-CAM relaxation, with a search for lower states, in our DFT code, 21 runs (48 to 49 atoms): 345 to 18,902 s each on 8 vCPUs (AMD EPYC, Intel Xeon).", "DD-RSH-CAM band edges of the host in our DFT code, 2 runs (6 atoms): 20 to 39 s each on 16 vCPUs (AMD EPYC, Intel Xeon).", "DD-RSH-CAM relaxation of the host's own cell in our DFT code (6 atoms): 17 s on 8 vCPUs (AMD EPYC).", "HSE06 single point of a reference in our DFT code (2 atoms): 239 s on 8 vCPUs (AMD EPYC).", "r²SCAN+rVV10 single point, with a search for lower states, in our DFT code, 5 runs (48 to 49 atoms): 47 to 170 s each on 8 vCPUs (AMD EPYC).", "r²SCAN+rVV10 single point of a reference in our DFT code (2 atoms): 22 s on 8 vCPUs (AMD EPYC)."]}